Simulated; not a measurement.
{"formula": "K4HgAs2", "space_group": "R-3m", "property": "electric field gradients and quadrupole couplings", "method": {"name": "r²SCAN+rVV10", "program": "dft", "known_error": "These runs use's own PAW data, which differ from the ground state's."}, "notes": ["The gradients are for atoms at rest. Vzz is the tensor's principal value of largest size. A coupling is the size of eQVzz/h, for the isotope's tabulated quadrupole moment Q (Stone, IAEA, INDC(NDS)-0833, 2021). A site's number counts its element's sites in the structure's order.", "Spin–orbit coupling is left out, which can move the gradients at and beside Hg. In our tests it moved some heavy elements' by next to nothing, and Bi's in Bi₂Se₃ by over half.", "We haven't compared a gradient at Hg with measurement, so the known error doesn't cover it.", "The remaining notes are on the crystal's structure and ground state.", "Without spin–orbit coupling, a narrow gap in r²SCAN+rVV10 of a compound of Sb, Te, Hg or Tl can be too wide as well as too narrow."], "values": {"sites": {"K1": {"Vzz_1e21_V_per_m2": 0.55, "asymmetry": 0.0, "isotope": "39K", "quadrupole_coupling_size_MHz": 0.799, "highest_NQR_line_MHz": 0.399}, "K2": {"Vzz_1e21_V_per_m2": 3.04, "asymmetry": 0.0, "isotope": "39K", "quadrupole_coupling_size_MHz": 4.43, "highest_NQR_line_MHz": 2.22}, "Hg": {"Vzz_1e21_V_per_m2": -70.3, "asymmetry": 0.0, "Vzz_axis": "along c (towards a neighbouring As)", "isotope": "201Hg", "quadrupole_coupling_size_MHz": 657, "highest_NQR_line_MHz": 329}, "As": {"Vzz_1e21_V_per_m2": 15.2, "asymmetry": 0.0, "isotope": "75As", "quadrupole_coupling_size_MHz": 114, "highest_NQR_line_MHz": 57.0}}}, "structure": {"cell": {"a": 5.7, "c": 27.749}, "sites": [["K", "6c", 0, 0, 0.2073], ["K", "6c", 0, 0, 0.3878], ["Hg", "3a", 0, 0, 0], ["As", "6c", 0, 0, 0.0894]], "relaxed_in": "r²SCAN+rVV10", "starting_structure": "a measured one from the Crystallography Open Database"}, "ground_state": {"method": "r²SCAN+rVV10", "program": "dft", "energy_above_hull_meV_per_atom": 0, "magnetic_order": "none"}, "run_times": {"this_property": ["r²SCAN+rVV10 single point with electric field gradients (7 atoms, 196 k-points): 20 s on 4 vCPUs (Intel Xeon)."]}}